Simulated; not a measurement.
{"film": "amorphous In–Ga–Zn oxide (In:Ga:Zn = 1:4:1)", "defect": "one added H", "method": "Plane-wave PAW DFT in VASP 6.6.1, with the potentials In_d, Ga_d_GW, Zn, O and H, at 450 eV, in a periodic amorphous cell of about 72 metal atoms, made self-consistent at the one k-point (¼, ¼, ¼). Each run begins with a rough one in PBEsol, which in a charged cell gives a BRMIX warning, as it starts from neutral atoms. Every run is a single point at a structure that r²SCAN relaxed in our DFT code, in a cell that a learned potential had quenched. A defect's structure is a minimum from a search about one site. It needn't be the lowest there, nor its charge the stable one. The cell has one defect for about 100 O, and a uniform background cancels any charge. Its O are matched to the perfect film's by the least movement, which also names any vacant site, and a distance from the defect is from the nearest of that site and its H. r²SCAN and LAK are meta-GGAs, and HSE06 is a screened hybrid. A shift is a core electron's binding energy, as XPS sees it, less its element's mean in the perfect cell. An initial-state shift has no hole, and is that of the depth of r²SCAN's 1s level, for the metals too. A shift with the hole comes from the cost in total energy of taking an electron from one atom's O 1s, In 3d, Ga 2p or Zn 2p shell and out of the cell, while the valence electrons relax, without spin, and the atoms and the other core electrons are held. That cost less the 1s level's depth is set against its mean over eight O, or two atoms of that metal, drawn at random from the perfect cell, and the difference is added to the initial-state shift. A defect's cell is aligned with the perfect one on the levels of the half of the atoms that lie furthest from the defect. The atoms described are any hydroxyl's O, the nearest metal to any H on metal and, where electrons are trapped, the nearby metal or pair of metals whose spheres gain most s electrons in r²SCAN. Beside an H, those must also match the metals that hold the electrons in our DFT code. If that leaves no O or no metal, the most changed one is added, which is that within 4 Å whose 1s level the defect moves most, up or down. In, Ga and Zn count as bonded to O within 2.65, 2.35 and 2.5 Å, and to H within 2.45, 2.2 and 2.25, and H to O within 1.3.", "film's_making": "The film is modelled by 8 cubic, periodic and stoichiometric cells of 174 atoms, with no surface and no hydrogen of their own. A learned potential cooled each from a melt, at 10 K/ps from 1,900 to 700 K, at no pressure. r²SCAN relaxed the cells to zero pressure, though a cube keeps a shear stress of about 1 GPa, and aged them: it put a vacancy (neutral, and +2) or a proton at each O, or a hydride beside each metal atom, relaxed, undid that and relaxed again, and kept any form that was over 0.04 eV lower with no O–O or metal–metal bond. A wider search can still find lower ones. A sputtered or ALD film isn't made so, and its structure may differ.", "known_errors": "An initial-state shift can have the wrong sign beside a defect: in our first 450 or so defects, r²SCAN's hole added 0.4 to 1.0 eV at a hydroxyl, and took 0.3 to 1.0 eV from a metal with trapped electrons, 0.2 ± 0.1 from a hydride's metal and 0.1 ± 0.2 from an O beside a vacancy. Beside a charged defect that was alone, with no free carriers, the shifts would be roughly 0.2 eV higher for each positive charge and lower for each negative one, which can be 100% of them, and that isn't added. The few drawn atoms leave the zero of the shifts with a hole unsure by about 0.04 eV, or 8% of a shift of 0.5 eV. In five defects' cells, a cutoff of 600 eV or four k-points moved r²SCAN's shifts by at most 0.01 eV, or 2% of their mean size. Between gases, such shifts were within about 5% of those of PySCF with all electrons, though each metal had only two or three gases. No larger cell was tried, and no second code has repeated a film.", "lab_check": "Against hydroxyls' measured O 1s shifts in eight crystalline hydroxides and oxyhydroxides, r²SCAN's were 14% (0.16 eV) off on average, mostly too small, which passes our bar of 25%. LAK's and HSE06's were 12% off. In amorphous InGaZnO₄, ZnGa₂O₄ and ZnAl₂O₄, seven separations of O 1s from a metal's line, less the same in that metal's own oxide, were 92% (0.23 eV) off in r²SCAN, which misses that bar, though the sources themselves scatter by 0.1 to 0.3 eV. The shifts of metal–metal bonds in GaSe and InSe had the right sign and were 33% too small, but are too few for a test. No shift at a vacancy or a hydride was checked.", "series": "XPS shifts: added H atoms in amorphous In–Ga–Zn oxide (In:Ga:Zn = 1:4:1)", "cell": {"name": "cell 5, site 85", "atoms_with_no_defect": "In12 Ga48 Zn12 O102", "side_Å": 12.86, "film's_density_g/cm³": 5.53}, "charge": "−1", "hydrogen_is": "a hydroxyl", "atoms_within_4_Å_of_the_defect_or_described_below,_by_their_numbers_in_this_cell,_xyz_in_Å": "H 174: 0.00 0.00 0.00; O 85: 0.15 -0.60 0.75; Ga 18: 2.06 -0.96 0.84; O 88: -1.43 0.80 -1.80; O 118: 1.57 0.65 -2.08; Ga 39: -2.27 1.43 -0.23; In 2: -1.84 -1.79 1.18; O 149: -2.80 -0.44 -0.14; O 114: 1.28 2.13 1.59; In 4: 0.87 -1.33 -2.51; O 83: 2.08 -1.95 -0.89; Ga 16: -0.32 1.91 2.42; O 94: -1.97 1.84 1.55; O 169: -1.04 -2.07 -2.20; O 82: 3.13 0.60 0.25; Ga 52: -2.43 -0.85 -2.02; Ga 34: 2.58 1.78 -1.10; O 100: 1.89 -2.70 1.59; In 8: -0.34 3.50 -1.18; O 78: 2.61 -0.40 2.67; O 157: -2.36 -0.80 2.96; O 134: -0.24 0.72 3.80; O 159: 1.85 3.41 -0.88", "about_this_form": ["Its H is bonded as at charge +1, and metals nearby trap the two further electrons. Except in Ga-rich films with no In, such forms nearly always lie over their site's form at +1 in HSE06, even with the Fermi level at the conduction edge."], "atoms": [{"line": "O 1s of atom 85", "is": "a hydroxyl's O", "neighbours_(and_how_many_O_each_metal_has)": "Ga at 1.94 Å (5 O), In at 2.36 Å (6 O); H at 0.968 Å", "from_the_defect_Å": 0.97, "in_the_perfect_film": "Ga at 1.87 Å (5 O), Ga at 2.10 Å (5 O), In at 2.18 Å (6 O)", "moved_from_there_Å": 0.57, "initial-state_shift_in_r²SCAN_eV": 0.61, "of_which_the_change_from_the_perfect_film_eV": 1.14, "shift_with_the_hole_eV": {"r²SCAN": 1.26, "LAK": 1.46, "HSE06": 1.25}}, {"line": "In 3d of atom 8", "is": "a metal with a share of the trapped electrons", "neighbours": "O at 2.16, 2.21 and 2.30 Å; nearest metal Ga at 2.99 Å", "from_the_defect_Å": 3.71, "in_the_perfect_film": "O at 2.01, 2.04, 2.09, 2.34 and 2.46 Å; nearest metal Ga at 3.02 Å", "moved_from_there_Å": 0.73, "s_electrons_gained_in_r²SCAN": 0.28, "initial-state_shift_in_r²SCAN_eV": -0.21, "of_which_the_change_from_the_perfect_film_eV": -0.65, "shift_with_the_hole_eV": {"r²SCAN": -0.85, "LAK": -0.84, "HSE06": -0.9}}], "other_atoms_within_4_Å": {"columns": "the atom (and its neighbours), its distance from the defect in Å, its initial-state shift in r²SCAN, and the change in that from the perfect film, in eV", "rows": ["Ga 18 (5 O) 2.42 0.20 0.24", "O 88 (Ga3, was InGa2) 2.43 -0.02 -0.56", "O 118 (InGaZn) 2.68 -0.63 -0.21", "Ga 39 (4 O) 2.69 0.10 0.04", "In 2 (6 O) 2.82 -0.25 -0.21", "O 149 (InGa2) 2.84 -0.42 -0.73", "O 114 (InGa2) 2.94 -0.68 0.14", "In 4 (5 O) 2.97 -0.41 -0.05", "O 83 (In2Ga2, was InGa2) 2.99 -0.20 0.11", "Ga 16 (4 O, was 5 O) 3.10 -0.30 0.04", "O 94 (Ga2Zn) 3.11 0.26 -0.07", "O 169 (InGa2) 3.20 -0.01 -0.11", "O 82 (InGa3) 3.20 0.52 0.02", "Ga 52 (5 O, was 4 O) 3.27 -0.08 -0.33", "Ga 34 (4 O) 3.32 -0.06 -0.01", "O 100 (Ga3) 3.66 -0.21 0.15", "O 78 (InGa3) 3.75 0.03 0.05", "O 157 (InGaZn) 3.87 -0.55 -0.02", "O 134 (Ga3) 3.87 -0.54 0.11", "O 159 (InGa2) 3.98 -0.36 -0.50"]}, "initial-state_shifts_in_r²SCAN_of_the_cell's_101_O_other_than_a_hydroxyl's": {"mean_change_from_the_perfect_film_of_the_13_within_4_Å_eV": -0.12, "greatest_eV": {"here": 0.88, "at_the_same_sites_in_the_perfect_film": 1.21}, "number_over_+0.8_eV": {"here": 1, "at_the_same_sites_in_the_perfect_film": 3}}, "rough_addition_to_the_shifts_beside_the_defect_if_it_were_alone,_with_no_background_or_free_carriers,_as_a_point_charge_in_the_film's_calculated_static_permittivity_eV": -0.22, "mean_seconds_for_one_hole_on_16_vCPUs,_with_the_last_two_starting_from_r²SCAN's_orbitals": {"the start in PBEsol": 264, "r²SCAN": 476, "LAK": 500, "HSE06": 3026}, "run_times": ["r²SCAN ground state, with core levels and field gradients, in VASP, 2 runs (174 to 175 atoms): 490 to 700 s each on 16 vCPUs (AMD EPYC, Intel Xeon).", "single points with a core hole in r²SCAN, then LAK, then HSE06, in VASP, 2 runs (175 atoms): 3,522 to 5,013 s each on 16 vCPUs (AMD EPYC, Intel Xeon).", "LAK ground state, with core levels and field gradients, in VASP (175 atoms): 692 s on 16 vCPUs (AMD EPYC).", "HSE06 ground state, with core levels and field gradients, in VASP (175 atoms): 3,430 s on 16 vCPUs (AMD EPYC)."]}